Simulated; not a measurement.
{"formula": "Tl3NpF7", "space_group": "Cm", "property": "magnetic ground state among collinear orders", "method": {"name": "r²SCAN", "program": "dft", "known_error": "On compounds of Ce, Yb and the actinides in our tests, it told rightly whether a magnet has a net moment or is an antiferromagnet in 29 of 41, and gave moments to 30 of 43 that have no magnetic order."}, "notes": ["The moments are spins alone, and a site's is that within a sphere whose radius is about 0.4 of its atom's shortest bond.", "The values with spin–orbit coupling rest on a further run, with no atom moved and the spins started along c. All the others leave it out. A small change in an actinide's spin doesn't show that the coupling matters little.", "A partly filled 5f shell has several states in r²SCAN, and a calculation can end in one that is up to 0.1 eV per atom above the lowest, with another gap and another ranking of the magnetic orders.", "The moments on neptunium are the spins alone, without the orbital moment, which opposes the spin and is usually as large or larger. The real moments on neptunium, and their order, may be quite different, or they may vanish.", "The fillings of the 5f orbitals in these states weren't compared, so some of the difference between them may not be a coupling of the spins.", "r²SCAN puts the filled 5f levels of neptunium too high and the empty ones too low, so the real gap may be much wider than r²SCAN's, as it was by 1.5 to 2 eV in our tests of three dioxides.", "With spin–orbit coupling a gap in r²SCAN is usually too narrow, so it needn't be nearer the real one than the gap without."], "caution": "Some of these results are doubtful; see the notes after them.", "structure": {"cell": {"a": 8.567, "b": 8.421, "c": 7.054, "beta": 118.47}, "sites": [["Tl", "2a", 0, 0, 0], ["Tl", "4b", -0.0047, 0.2455, 0.5238], ["Np", "2a", 0.5435, 0, 0.0602], ["F", "2a", 0.398, 0, 0.2494], ["F", "2a", 0.635, 0, 0.8135], ["F", "2a", 0.8552, 0, 0.2358], ["F", "4b", 0.1388, 0.2759, 0.2573], ["F", "4b", 0.359, 0.1754, 0.841]], "relaxed_in": "r²SCAN", "starting_structure": "a calculated one from the Alexandria database"}, "values": {"magnetic_order": "antiferromagnetic", "kind_of_order_is_decided_in_this_method": true, "net_moment_μB_per_formula_unit": 0.0, "site_moments_μB": {"Np": [2.57, -2.57]}, "with_spin_orbit": {"sizes_of_spin_moments_μB": {"Np": 2.45}}, "without_it_on_the_same_k_points": {"sizes_of_spin_moments_μB": {"Np": 2.57}}, "list_of_orders": [{"order": "the ground state's order (spins opposed in half of the Np–Np pairs at 5.99 Å and all at 7.03 Å)", "energy_meV_per_magnetic_atom": -89}, {"order": "spins opposed in half of the Np–Np pairs at 5.99 Å and none at 7.03 Å", "energy_meV_per_magnetic_atom": -89}, {"order": "spins opposed in all of the Np–Np pairs at 5.99 Å and none at 7.03 Å", "energy_meV_per_magnetic_atom": -0.3}, {"order": "spins opposed in all of the Np–Np pairs at 5.99 Å and all at 7.03 Å", "energy_meV_per_magnetic_atom": -0.2}, {"order": "parallel spins", "energy_meV_per_magnetic_atom": 0}]}, "ground_state": {"method": "r²SCAN", "program": "dft", "energy_above_hull_meV_per_atom": 2}, "notes_on_the_results": {"notes": ["By their coarse meshes of k-points, the list's energies can be several meV off.", "Spins are opposed in half of the Np–Np pairs at 6.01 Å and in all at 7.05 Å. The spins form alternating (1 1 −1) layers, 5.2 Å apart.", "This is the lowest state found from seven collinear starts. The list's distances and energies, per Np, are from rougher runs with fewer k-points, on the structure relaxed from parallel spins. With the two compared states relaxed and with the full k-points, this state lies 105 meV per Np below parallel spins. The list leaves out further states, from −0.1 up."]}}